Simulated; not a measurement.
{"formula": "Sc2MgTiC", "space_group": "P4/mmm", "property": "electric field gradients and quadrupole couplings", "method": {"name": "r²SCAN", "program": "dft", "known_error": "In our tests on 74 crystals, none a known magnet or with a U, 83 quadrupole couplings lay typically 10% from the measured ones, but small ones can be far off, and in four salts with nearly degenerate d orbitals Fe's Mössbauer splittings were mostly 1.6 to 3 times too large."}, "notes": ["The gradients are for atoms at rest. Vzz is the tensor's principal value of largest size. A coupling is the size of eQVzz/h, for the isotope's tabulated quadrupole moment Q (Stone, IAEA, INDC(NDS)-0833, 2021).", "The gradients are those of the magnetic state, whose order, uneven filling of the orbitals or slight distortion can give a site a gradient or an asymmetry that the structure's symmetry forbids. Where it makes a site's atoms differ, the largest is given. An NQR line leaves out the hyperfine field of that order, which would split it."], "caution": "Some of these results are doubtful; see the notes after them.", "structure": {"cell": {"a": 4.607, "c": 4.264}, "sites": [["Sc", "2e", 0, 0.5, 0.5], ["Mg", "1a", 0, 0, 0], ["Ti", "1c", 0.5, 0.5, 0], ["C", "1d", 0.5, 0.5, 0.5]], "relaxed_in": "r²SCAN", "starting_structure": "a calculated one from the Alexandria database"}, "values": {"sites": {"Sc": {"Vzz_1e21_V_per_m2": -8.06, "asymmetry": 0.1, "Vzz_axis": "at right angles to c (towards a neighbouring C)", "isotope": "45Sc", "quadrupole_coupling_size_MHz": 42.9, "highest_NQR_line_MHz": 9.18}, "Mg": {"Vzz_1e21_V_per_m2": 0.45, "asymmetry": 0.34, "isotope": "25Mg", "quadrupole_coupling_size_MHz": 2.18, "highest_NQR_line_MHz": 0.641}, "Ti": {"Vzz_1e21_V_per_m2": -13.7, "asymmetry": 0.02, "isotope": "49Ti", "quadrupole_coupling_size_MHz": 81.9, "highest_NQR_line_MHz": 17.5}, "C": {"Vzz_1e21_V_per_m2": -1.07, "asymmetry": 0.04}}}, "ground_state": {"method": "r²SCAN", "program": "dft", "energy_above_hull_meV_per_atom": 77, "magnetic_order": "antiferromagnetic"}, "notes_on_the_results": {"notes": ["Among the atoms of Sc, Vzz lies along 2 different directions.", "At Mg, Ti and C, a coarser mesh of k-points may change the gradient by up to a quarter, or by 0.04 × 10²¹ V/m² where it is small.", "The remaining notes are on the crystal's structure and ground state.", "Only some starts reach its moments, and DFT often gives such a metal moments that the real one lacks, so this one's may not be real."]}, "run_times": {"this_property": ["r²SCAN single point with electric field gradients, 2 runs (10 atoms, spin-polarised): 67 s (1,000 k-points) and 75 s (2,184 k-points) on 16 vCPUs (Intel Xeon)."]}}